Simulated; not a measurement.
{"formula": "Li3BO3", "space_group": "P2_1/c", "property": "relaxed structure and ground state", "method": {"name": "PBE", "program": "dft", "in_general": "The crystal is relaxed with density functional theory in a plane-wave PAW code, using PBE, a GGA functional, with spin. DFT starts from a learned potential's guess (PET-MAD or PET-OMat) where that lies near the starting structure, and from the starting structure too where the guess goes far. A few collinear magnetic orders are tried wherever a moment survives, and the relaxation keeps the starting symmetry unless such an order lowers it. All this is at 0 K, for perfectly ordered crystals, without zero-point energy, spin–orbit coupling, a Hubbard U or long-range dispersion forces."}, "values": {"volume_Å3_per_atom": 8.91, "density_g_per_cm3": 2.12, "formation_energy_eV_per_atom": -2.261, "band_gap_eV": 5.27, "least_direct_gap_eV": 5.27, "magnetic_order": "none"}, "structure": {"cell": {"a": 3.298, "b": 9.216, "c": 8.379, "beta": 101.48}, "sites": [["Li", "4e", 0.0084, 0.2308, 0.4816], ["Li", "4e", 0.2246, 0.0228, 0.8873], ["Li", "4e", 0.4067, 0.5735, 0.8673], ["B", "4e", 0.3011, 0.1862, 0.2448], ["O", "4e", 0.1406, 0.173, 0.7199], ["O", "4e", 0.2701, 0.0936, 0.1115], ["O", "4e", 0.4695, 0.1375, 0.4003]], "relaxed_in": "PBE", "starting_structure": "a measured one from the Crystallography Open Database", "before_relaxation": {"space_group": "P2_1/c", "cell": {"a": 3.265, "b": 9.18, "c": 8.316, "beta": 101.05}, "sites": [["Li", "4e", 0.0066, 0.233, 0.4825], ["Li", "4e", 0.229, 0.0229, 0.887], ["Li", "4e", 0.4068, 0.5712, 0.8669], ["B", "4e", 0.302, 0.1859, 0.246], ["O", "4e", 0.1388, 0.1751, 0.7218], ["O", "4e", 0.2755, 0.0936, 0.1138], ["O", "4e", 0.4744, 0.1388, 0.4004]]}}, "measured": ["Measured at an unlisted temperature: a = 3.265 Å, b = 9.180 Å, c = 8.316 Å and β = 101.05° (Stewner, Acta Crystallographica B 27, 904, 1971; COD 2106065). The relaxed volume is 2.0% larger. In the measured cell, the relaxed fractional coordinates put every atom within 0.03 Å of its measured place."], "notes_on_the_results": {"notes": ["Relaxed Li₃BO₃: space group P2_1/c, 28 atoms in the primitive cell, 8.91 Å³ per atom, 2.12 g/cm³", "Neighbours: Li1 has 5 O (4 at 1.97 to 2.04 and 1 at 2.48 Å). Li2 has 4 O (2 at 1.95, 1 at 1.97 and 1 at 1.98 Å) [LiO₄ tetrahedron, angles 95 to 115°]. Li3 has 4 O at 1.97 to 2.03 Å [LiO₄, with angles of 99 to 124°; 1 more O at 2.60 Å]. B has 3 O (2 at 1.39 and 1 at 1.40 Å). O1 has 1 B at 1.40 Å and 5 Li (4 at 1.95 to 2.03 and 1 at 2.48 Å). O2 and O3 have 1 B at 1.39 Å and 4 Li at 1.95 to 2.04 Å. The shortest Li–B distance is 2.35 Å and Li–Li 2.38 Å.", "Formation energy: −2.261 eV per atom, from bcc Li (space group Im-3m), α-rhombohedral B (space group R-3m) and O₂ molecules.", "Magnetism: no moments survive from a start with parallel spins.", "Band gap (PBE): 5.27 eV, direct, at Γ."]}, "run_times": {"this_calculation": ["The learned potential PET-MAD, first guess at the structure, which DFT may not use (28 atoms): 15 s on 4 vCPUs (Intel Xeon).", "PBE single point (28 atoms, 48 k-points, spin-polarised): 8 s on 4 vCPUs (AMD EPYC).", "PBE single point (28 atoms, 168 k-points): 20 s on 16 vCPUs (AMD EPYC).", "PBE relaxation (28 atoms, 48 k-points, 6 steps): 7 s on 16 vCPUs (AMD EPYC).", "PBE single point with band energies (28 atoms, 48 k-points, bands at 107 k-points): 11 s on 16 vCPUs (AMD EPYC).", "PBE single point with band energies, 2 runs (28 atoms, 48 k-points): 5 s (bands at 16 k-points) and 5 s (bands at 10 k-points) on 4 vCPUs (AMD EPYC).", "Together these used 12 vCPU-minutes."]}}